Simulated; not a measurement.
{"formula": "TmBi2O4Cl", "space_group": "P4/mmm", "property": "quasiparticle band gap", "method": {"name": "G₀W₀ from r²SCAN, without phonons or spin–orbit coupling, but for the values that name the coupling", "program": "our DFT code", "known_error": "In our tests on nine simple compounds of Tl, Pb or Bi, G₀W₀ from r²SCAN was 0.3 eV too wide on average with spin–orbit coupling."}, "notes": ["The 4f electrons of Tm are held in the core, so this is the gap between the other bands, and any 4f level inside it is missed. There is no harder PAW file with that core, so every run has the usual one for Tm.", "Spin–orbit coupling on Bi can narrow the gap by tenths of an eV or more where its p or d states form a band edge, above all a degenerate one.", "Excitons absorb light below this gap: by some tens of meV in a covalent semiconductor, by up to several tenths of an eV in an oxide, and by 1 to 4 eV where molecular ions or separate groups, such as NO₂⁻ or VO₄³⁻, hold them.", "Our DFT code gives the quasiparticle levels, and our own scripts extrapolate them in plane waves and k-points and interpolate them onto a denser mesh of k-points.", "The remaining notes are on the crystal's structure and ground state.", "Tm is calculated as trivalent, with its 4f electrons held in the core, so their moment and levels are left out. Its PAW file is pslibrary's, regenerated with an added f projector that was set by agreement with VASP.", "Tm's empty 4f level may really lie below the conduction band, and narrow the gap.", "The ground state's values with spin–orbit coupling are our DFT code's without it, plus the changes that VASP finds in r²SCAN, since our DFT code can't add it with our PAW files that hold 4f electrons in the core."], "caution": "Some of these results are doubtful; see the notes after them.", "structure": {"cell": {"a": 3.83, "c": 8.946}, "sites": [["Tm", "1a", 0, 0, 0], ["Bi", "2h", 0.5, 0.5, 0.2756], ["O", "4i", 0, 0.5, 0.1502], ["Cl", "1b", 0, 0, 0.5]], "relaxed_in": "r²SCAN", "starting_structure": "a measured one from the Crystallography Open Database"}, "values": {"band_gap_eV": 2.96, "gap_type": "indirect", "valence_top_at": "R", "conduction_bottom_at": "Γ", "least_direct_gap_eV": 3.15, "least_direct_gap_at": "Γ", "numerical_error_eV": 0.06, "quasiparticle_weight_at_valence_top": 0.78, "quasiparticle_weight_at_conduction_bottom": 0.83, "gap_between_the_same_states_in_r²SCAN_eV": 1.94, "gap_between_the_same_states_with_bare_exchange_eV": 8.6, "band_gap_with_spin_orbit_eV": 2.8, "least_direct_gap_with_spin_orbit_eV": 3.0}, "ground_state": {"method": "r²SCAN", "program": "our DFT code", "energy_above_hull_meV_per_atom": 0, "band_gap_eV": 1.94, "band_gap_with_spin_orbit_eV": 1.78, "magnetic_order_without_4f_moments": "none"}, "notes_on_the_results": {"notes": ["On 64 k-points, with the screening and the empty bands cut off at 100 eV, G₀W₀'s gap is an unconverged 2.52 eV. Extrapolating the mesh, from 16 and 64 points, changes that by +0.01 eV. Extrapolating the basis, by runs with harder PAW files and cutoffs of up to 400 eV on a coarser mesh, and by a remainder that is fitted to higher cutoffs in small cells, changes it by +0.42 eV. The numerical error is about ±0.06 eV, mostly from the basis.", "The gap with spin–orbit coupling is G₀W₀'s, less the 0.16 eV that the coupling takes from the gap in VASP's r²SCAN on this structure. That is only an estimate, and may be too wide, since VASP's band edges weren't searched for. The least direct gap with it is estimated in the same way. The coupling can't be added in our DFT code, since our PAW files with 4f electrons in the core are only scalar-relativistic.", "The remaining notes are on the crystal's structure and ground state.", "The ground state's band edges weren't searched for again with spin–orbit coupling, so its gap with that may be too wide."]}, "run_times": {"this_property": ["Our DFT code, G₀W₀@r²SCAN quasiparticle energies with their ground state, 5 runs (8 atoms): from 10 s (4 k-points, 334 bands, 100 eV screening cutoff) to 48 s (4 k-points, 1,293 bands, 260 eV screening cutoff) on 4 vCPUs (Intel Xeon), summing to 2.1 min.", "Our DFT code, G₀W₀@r²SCAN quasiparticle energies with their ground state (8 atoms, 4 k-points, 2,428 bands, 400 eV screening cutoff): 37 s on 16 vCPUs (Intel Xeon).", "Our DFT code, r²SCAN single point with band energies (8 atoms, 72 k-points, bands at 6 k-points): 8 s on 4 vCPUs (Intel Xeon).", "Together these used 19 vCPU-minutes."]}}